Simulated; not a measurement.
{"formula": "BiO(IO3)", "space_group": "Pca2_1", "property": "Bader charges", "method": {"name": "r²SCAN+rVV10, with Bader's analysis of the density", "program": "our DFT code", "known_error": "In our tests on over 100 crystals, our DFT code's and VASP's mean charges of an element differed by 0.01 e in the median, and by about 0.3 e at most, in perchlorates, where our DFT code's match a calculation with all the electrons."}, "notes": ["Sites are numbered by element in the order of the structure's list, and are given only where an element's atoms differ by 0.05 e or more.", "A Bader charge is not an oxidation state: in a salt it's usually smaller, and in an alloy it also counts how the atoms share the space.", "Our own script averages the atoms' charges, and gives any maximum of the density on a bond between two like atoms of a non-metal or metalloid to those atoms.", "The values leave out spin–orbit coupling.", "The remaining notes are on the crystal's structure and ground state.", "Without spin–orbit coupling, a wide gap in r²SCAN+rVV10 of an oxide of Bi is typically within about 10% of the measured edge of absorption.", "With spin–orbit coupling a gap in r²SCAN+rVV10 is usually too narrow, so it needn't be nearer the real one than the gap without."], "values": {"mean_charges_e": {"Bi": 2.03, "I": 2.73, "O": -1.19}, "charges_of_unlike_sites_e": {"O1": -1.18, "O2": -1.17, "O3": -1.25, "O4": -1.15}, "mean_basin_volumes_Å3": {"Bi": 17.9, "I": 14.8, "O": 13.9}}, "structure": {"cell": {"a": 5.621, "b": 11.016, "c": 5.702}, "sites": [["Bi", "4a", 0.016, 0.1102, 0], ["I", "4a", 0.0021, 0.368, 0.4776], ["O", "4a", 0.1177, 0.2189, 0.3859], ["O", "4a", 0.1531, 0.7017, 0.227], ["O", "4a", 0.2398, 0.001, 0.7359], ["O", "4a", 0.2418, 0.4315, 0.1342]], "relaxed_in": "r²SCAN+rVV10", "starting_structure": "a measured one from the Crystallography Open Database"}, "ground_state": {"method": "r²SCAN+rVV10", "program": "our DFT code", "energy_above_hull_meV_per_atom": 0, "magnetic_order": "none"}, "run_times": {"this_property": ["Our DFT code, r²SCAN+rVV10 single point with Bader charges (24 atoms, 120 k-points): 23 s on 16 vCPUs (AMD EPYC)."]}}